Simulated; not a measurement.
{"formula": "NaLiAl2Te4", "space_group": "I-4", "property": "phonon spectrum", "method": {"name": "harmonic phonons by finite displacements in r²SCAN+rVV10", "program": "The DFT code for the forces and phonopy 4.13 for the interpolation, with our own scripts for the force constants and sums", "known_error": "In our tests of r²SCAN on insulators without moments, the highest optical frequency at Γ, without any longitudinal shift, was typically 1.3% from the measured one (91 crystals) and the entropy at 298 K 1.2% (62), with nine in ten within about 6 and 4%, but one soft polar mode was 30% too low."}, "notes": ["The force constants are from frozen waves at 4 distinct wavevectors, on a superlattice that is at least 13 Å across.", "The LO–TO splitting is from Born charges and ε∞ found by perturbation theory with r²SCAN.", "The optical frequencies at Γ are without the shift of the longitudinal modes.", "The sums over the modes are given whether or not the crystal survives to each temperature, and leave out anharmonicity and thermal expansion.", "An instability between the calculated wavevectors could be missed, as could a weak one to a uniform strain.", "The Debye temperature is that of a Debye spectrum with the same mean frequency, and can lie far from the usual one, which rests on the sound waves.", "The dispersion's lines are in the reciprocal axes of the conventional cell, and run from Γ up to the wave that doubles the primitive cell. A point with * is interpolated, which is least sure for the lowest branches, and can make a real mode imaginary. At ζ = 0 the longitudinal modes have their shift for that direction.", "Wavevectors q are in the reciprocal axes of the conventional cell.", "The values leave out spin–orbit coupling.", "The remaining notes are on the crystal's structure and ground state.", "The gap in r²SCAN+rVV10 is typically 20 to 30% too narrow, by our tests.", "With spin–orbit coupling a gap in r²SCAN+rVV10 is usually too narrow, so it needn't be nearer the real one than the gap without."], "values": {"has_imaginary_modes": false, "highest_frequency_cm-1": 358, "optical_frequencies_at_gamma_cm-1": [43, 43, 72, 84, 89, 89, 91, 117, 150, 156, 186, 186, 228, 260, 260, 269, 299, 299, 313, 329, 329], "highest_longitudinal_frequency_at_gamma_cm-1": 349, "frequencies_at_zone_boundary_cm-1": {"q = (1/2, 0, 1/2)": [19, 30, 48, 49, 66, 69, 72, 76, 85, 93, 119, 142, 151, 189, 190, 230, 256, 265, 278, 296, 313, 328, 330, 348], "q = (0, 0, 1)": [29, 29, 46, 60, 60, 64, 65, 65, 74, 79, 132, 139, 160, 188, 188, 227, 260, 260, 292, 292, 297, 321, 358, 358], "q = (1/2, 1/2, 0)": [33, 34, 36, 41, 53, 57, 71, 75, 100, 100, 130, 133, 161, 186, 189, 238, 261, 264, 273, 295, 323, 328, 332, 334]}, "dispersion_cm-1": {"(ζ, 0, 0)": {"ζ = 0": [0, 0, 0, 43, 43, 72, 84, 89, 89, 91, 117, 150, 156, 186, 190, 228, 260, 269, 269, 299, 313, 318, 329, 349], "ζ = 1/4*": [14, 23, 38, 42, 47, 72, 78, 83, 86, 92, 119, 147, 153, 188, 191, 229, 257, 266, 273, 298, 313, 321, 331, 348], "ζ = 1/2*": [19, 40, 41, 47, 62, 66, 76, 77, 83, 92, 121, 140, 151, 189, 191, 229, 256, 265, 281, 296, 312, 326, 330, 350], "ζ = 3/4*": [26, 38, 46, 49, 57, 61, 70, 76, 79, 89, 129, 136, 156, 189, 189, 228, 260, 262, 289, 293, 306, 319, 348, 355], "ζ = 1": [29, 29, 46, 60, 60, 64, 65, 65, 74, 79, 132, 139, 160, 188, 188, 227, 260, 260, 292, 292, 297, 321, 358, 358]}, "(ζ, ζ, 0)": {"ζ = 0": [0, 0, 0, 43, 43, 72, 84, 89, 89, 91, 117, 150, 156, 186, 190, 228, 260, 269, 269, 299, 313, 318, 329, 349], "ζ = 1/8*": [16, 18, 25, 43, 44, 72, 80, 85, 88, 92, 118, 148, 155, 186, 191, 229, 260, 265, 272, 299, 313, 320, 331, 347], "ζ = 1/4*": [29, 32, 39, 43, 50, 66, 72, 83, 85, 95, 122, 142, 156, 186, 192, 231, 259, 264, 273, 297, 315, 323, 334, 342], "ζ = 3/8*": [33, 37, 40, 42, 54, 62, 64, 79, 91, 100, 127, 136, 159, 186, 190, 236, 260, 264, 274, 296, 320, 326, 334, 336], "ζ = 1/2": [33, 34, 36, 41, 53, 57, 71, 75, 100, 100, 130, 133, 161, 186, 189, 238, 261, 264, 273, 295, 323, 328, 332, 334]}, "(0, 0, ζ)": {"ζ = 0": [0, 0, 0, 43, 43, 72, 84, 89, 89, 91, 117, 150, 163, 186, 186, 229, 260, 260, 297, 299, 299, 322, 329, 329], "ζ = 1/4*": [13, 13, 22, 44, 44, 68, 81, 86, 86, 92, 119, 148, 163, 186, 186, 228, 260, 260, 297, 298, 298, 322, 334, 334], "ζ = 1/2*": [23, 23, 41, 46, 46, 61, 74, 80, 80, 91, 124, 144, 162, 187, 187, 228, 260, 260, 295, 295, 297, 322, 345, 345], "ζ = 3/4*": [28, 28, 48, 52, 52, 62, 69, 72, 72, 87, 130, 141, 161, 187, 187, 227, 260, 260, 293, 293, 297, 321, 355, 355], "ζ = 1": [29, 29, 46, 60, 60, 64, 65, 65, 74, 79, 132, 139, 160, 188, 188, 227, 260, 260, 292, 292, 297, 321, 358, 358]}}, "density_of_states": {"bin_width_cm-1": 20, "percent_of_modes": [1, 8, 11, 12, 8, 1, 6, 6, 0, 8, 0, 4, 3, 8, 6, 4, 8, 4]}, "mean_frequency_cm-1": 168, "mean_frequency_by_element_cm-1": {"Na": 157, "Li": 249, "Al": 284, "Te": 93}, "debye_temperature_of_the_mean_frequency_K": 323, "widest_gap_cm-1": 35, "branch_groups": [{"branches": 10, "range_cm-1": [0, 106], "kinetic_energy_percent": {"Te": 87}}, {"branches": 3, "range_cm-1": [117, 163], "kinetic_energy_percent": {"Te": 72, "Na": 26}}, {"branches": 2, "range_cm-1": [186, 192], "kinetic_energy_percent": {"Na": 84, "Te": 15}}, {"branches": 1, "range_cm-1": [227, 238], "kinetic_energy_percent": {"Li": 87}}, {"branches": 8, "range_cm-1": [255, 358], "kinetic_energy_percent": {"Al": 65, "Li": 25}}], "zero_point_energy_meV_per_atom": 31.3, "vibrational_free_energy_meV_per_atom": {"50 K": 30, "100 K": 24, "200 K": 0, "298 K": -35, "600 K": -183, "1000 K": -438}, "vibrational_entropy_J_per_K_mol_atoms": {"50 K": 7.5, "100 K": 16.1, "200 K": 29.1, "298 K": 38.1, "600 K": 54.8, "1000 K": 67.4}, "isochoric_heat_capacity_J_per_K_mol_atoms": {"50 K": 9.5, "100 K": 15.7, "200 K": 21.4, "298 K": 23.2, "600 K": 24.5, "1000 K": 24.8}, "isochoric_specific_heat_at_298_K_J_per_g_K": 0.312, "mean_on_site_force_constant_N_per_m": {"Na": 37, "Li": 26, "Al": 139, "Te": 101}, "rms_displacement_along_one_axis_at_298_K_Å": {"Na": 0.227, "Li": 0.197, "Al": 0.139, "Te": 0.155}, "rms_displacement_along_one_axis_at_0_K_Å": {"Na": 0.081, "Li": 0.106, "Al": 0.056, "Te": 0.047}, "rms_displacement_by_axis_at_298_K_Å": {"Na": {"c": 0.302, "perpendicular to c": 0.179}, "Li": {"c": 0.221, "perpendicular to c": 0.185}, "Al": {"c": 0.139, "perpendicular to c": 0.139}, "Te": {"c": 0.17, "perpendicular to c": 0.146}}}, "structure": {"cell": {"a": 6.75, "c": 11.151}, "sites": [["Na", "2a", 0, 0, 0], ["Li", "2c", 0, 0.5, 0.25], ["Al", "2b", 0, 0, 0.5], ["Al", "2d", 0, 0.5, 0.75], ["Te", "8g", 0.2123, 0.2387, 0.632]], "relaxed_in": "r²SCAN+rVV10", "starting_structure": "a calculated one from the Open Quantum Materials Database"}, "ground_state": {"method": "r²SCAN+rVV10", "program": "dft", "energy_above_hull_meV_per_atom": 21, "magnetic_order": "none"}, "notes_on_the_results": {"notes": ["The zone's boundary is listed only where a wave doubles the cell. The softest mode there has 81% of its kinetic energy on Te and 13% on Na. Na moves furthest."]}, "run_times": {"this_property": ["r²SCAN+rVV10 single point, 15 runs (8 atoms, 4×4×4 k-mesh): 16 to 38 s each on 4 vCPUs (Intel Xeon), summing to 6.6 min.", "r²SCAN+rVV10 single point, 44 runs (16 atoms, 32 k-points): 8 to 26 s each on 16 vCPUs, summing to 11 min.", "r²SCAN DFPT permittivity and Born charges with their ground state (8 atoms, 4×4×4 k-mesh, further k-points of its own for the field's response): 17 s on 16 vCPUs (Intel Xeon).", "phonopy, phonon spectrum and thermal properties from given force constants (8 atoms): 2 s on 4 vCPUs (AMD EPYC).", "phonopy, phonon density of states from given force constants (8 atoms): 2 s on 4 vCPUs (AMD EPYC).", "phonopy, phonon dispersion from given force constants (8 atoms): 2 s on 4 vCPUs (AMD EPYC).", "Together these used 3.5 vCPU-hours."]}}